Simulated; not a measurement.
{"formula": "CsPaCl5", "space_group": "C2/c", "property": "lattice thermal conductivity", "of": {"temperature_K": 300}, "method": {"name": "harmonic phonons by finite displacements in r²SCAN+rVV10", "program": "Our DFT code for the forces and phonopy 4.13 for the interpolation, with our own scripts for the force constants and sums", "known_error": "In our tests of r²SCAN, 11 of 136 crystals with a measured structure had an imaginary mode, and in 7 crystals whose lowest mode was at 20i to 73i cm⁻¹, VASP's lay within 9 cm⁻¹ of it."}, "notes": ["Wavevectors q are in the reciprocal axes of the conventional cell.", "The vibrations are calculated without spin–orbit coupling, which can shift them with such heavy atoms.", "The remaining notes are on the crystal's structure and ground state.", "Few compounds of Pa have been made, so a missing competing phase is likelier than usual.", "A partly filled 5f shell has several states in r²SCAN, and a calculation can end in one that is up to 0.1 eV per atom above the lowest, with another gap and another ranking of the magnetic orders.", "r²SCAN puts the filled 5f levels of protactinium too high and the empty ones too low, so the real gap may be much wider than r²SCAN's, as it was by 1.5 to 2 eV in our tests of three dioxides.", "With spin–orbit coupling a gap in r²SCAN+rVV10 is usually too narrow, so it needn't be nearer the real one than the gap without.", "r²SCAN+rVV10 can choose the wrong magnetic order, or give one to a crystal that really has none."], "caution": "The crystal's structure or ground state is in some doubt; see the notes after the results.", "structure": {"cell": {"a": 12.01, "b": 7.523, "c": 11.185, "beta": 115.84}, "sites": [["Cs", "4e", 0, 0.503, 0.25], ["Pa", "4a", 0, 0, 0], ["Cl", "4e", 0, 0.0191, 0.25], ["Cl", "8f", 0.1376, 0.2839, 0.0576], ["Cl", "8f", 0.1865, 0.213, 0.6059]], "relaxed_in": "r²SCAN+rVV10", "starting_structure": "a calculated one from the Alexandria database"}, "values": {"conductivity_W_per_m_K": null}, "ground_state": {"method": "r²SCAN+rVV10", "program": "our DFT code", "energy_above_hull_meV_per_atom": 69, "magnetic_order": "antiferromagnetic", "kind_of_order_is_decided_in_this_method": false}, "notes_on_the_results": {"notes": ["No conductivity was calculated, since the Boltzmann equation needs every phonon to be real.", "There are imaginary modes at 3 of the 6 wavevectors that were calculated. The lowest calculated mode is 15i cm⁻¹ at the zone-boundary point q = (1, 0, 0). It has 47% of its kinetic energy on Pa, 36% on Cl and 16% on Cs, and moves the atoms mostly along b. So the crystal would probably distort at 0 K, unless zero-point motion prevents it. Heat can make such a structure stable, which harmonic phonons can't show.", "The remaining notes are on the crystal's structure and ground state.", "The crystal's relaxation moved far from the starting structure.", "The ground state's moments on protactinium are the spins alone, without the orbital moments that spin–orbit coupling brings. The real moments on protactinium, and their order, may be quite different, or they may vanish.", "The magnetic order is undecided, since the lowest states are too close to rank with confidence.", "The gap depends on the order: in r²SCAN+rVV10 and on the same k-points, another state, with a net moment of 1.0 μB per formula unit, has a gap that is 0.14 eV narrower."]}, "run_times": {"this_property": ["Our DFT code, r²SCAN+rVV10 single point, 108 runs (spin-polarised): from 2.6 min (14 atoms, 72 k-points) to 17 min (28 atoms, 36 k-points) on 16 vCPUs, summing to 17 h.", "Our DFT code, PBEsol+U single point, 4 runs (14 atoms, spin-polarised): from 10 s (12 k-points, light settings) to 65 s (24 k-points) on 4 vCPUs, summing to 2.5 min.", "Our DFT code, PBEsol+U search for the lowest filling of the orbitals, 2 runs (14 atoms, spin-polarised, light settings): 13 s (6 k-points) and 50 s (9 k-points) on 4 vCPUs.", "Our DFT code, PBEsol+U relaxation, 3 runs (14 atoms, spin-polarised): from 2.0 min (18 k-points, 11 steps) to 4.9 min (24 k-points, 21 steps) on 16 vCPUs (Intel Xeon), summing to 9.2 min.", "Our DFT code, PBEsol+U single point with band energies, 2 runs (14 atoms, 80 k-points, spin-polarised): 30 s (bands at 77 k-points) and 87 s (bands at 82 k-points) on 16 vCPUs.", "Our DFT code, PBEsol+U DFPT permittivity and Born charges with their ground state (14 atoms, 18 k-points, 32-point k-mesh for the field's response in a reduced basis, 144-point k-mesh for the sum of the electric susceptibility, spin-polarised): 1.8 min on 16 vCPUs (AMD EPYC).", "phonopy, phonon spectrum and thermal properties from given force constants (14 atoms): 6 s on 4 vCPUs (AMD EPYC).", "phonopy, phonon density of states from given force constants (14 atoms): 4 s on 4 vCPUs (AMD EPYC).", "Together these used 282 vCPU-hours."]}}